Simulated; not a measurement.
{"formula": "HgZnSe2", "space_group": "Pmn2_1", "property": "spin–orbit splittings at the band edges", "method": {"name": "r²SCAN with spin–orbit coupling", "program": "dft", "known_error": "In our tests on 11 semiconductors with no atom heavier than tellurium, r²SCAN's split-off energies were typically 5% under the measured ones (in Carrier and Wei, arXiv:cond-mat/0403409), while its gaps are usually too narrow, and its spin splittings have had only one test against measurement (Sakano et al., arXiv:1205.3005)."}, "notes": ["The bands, and so the gap, were made self-consistent with spin–orbit coupling, with no atom moved."], "caution": "Some of these results are doubtful; see the notes after them.", "values": {"r²SCAN_gap_without_the_coupling_eV": 0.36, "r²SCAN_gap_with_the_coupling_eV": 0.32, "valence_top_at": "Γ", "conduction_bottom_at": "Γ", "valence_spin_splitting_meV": 0, "valence_spin_splitting_coefficient_α_eV_Å": 0.06, "conduction_spin_splitting_meV": 0, "conduction_spin_splitting_coefficient_α_eV_Å": 0.23}, "structure": {"cell": {"a": 4.126, "b": 7.275, "c": 6.785}, "sites": [["Hg", "2a", 0, 0.0999, 0], ["Zn", "2a", 0, 0.4208, 0.4967], ["Se", "2a", 0, 0.1036, 0.6089], ["Se", "2a", 0, 0.4406, 0.134]], "relaxed_in": "r²SCAN+rVV10", "starting_structure": "a calculated one from the Alexandria database"}, "ground_state": {"method": "r²SCAN+rVV10", "program": "dft", "energy_above_hull_meV_per_atom": 33, "magnetic_order": "none"}, "notes_on_the_results": {"notes": ["r²SCAN's gap with the coupling, 0.32 eV, is well under HSE06's with spin–orbit coupling, 0.78, which can make the spin splittings many times too large.", "Without the coupling, the valence edge at Γ has three levels within 346 meV. With it, the second pair of levels there lies 256 meV lower than the first, and the third 506 meV lower. The closest fit to one threefold level has a split-off energy of 300 meV. That doesn't count as a value, since levels so far apart may be unrelated, and fit by chance.", "Without the coupling, the conduction edge isn't a threefold level that lies clear of the other bands, so it gets no split-off energy.", "Spins at the valence edge: the band's two branches lie within 1 meV of each other. Near Γ they part by 2αk, with a linear coefficient α of 0.06 eV Å along [0 1 0] and next to nothing across it. The spins keep mostly to one axis, along [1 0 0]. Their component along it makes up 97% of their squared length, with each direction of k weighted by its splitting squared. Rashba's pattern makes up 33% of the spins' squared length, with the same weights.", "Spins at the conduction edge: the band's two branches lie within 1 meV of each other. Near Γ they part by 2αk, with a linear coefficient α of 0.23 eV Å along [0 1 0], 0.08 along [1 0 0], and next to nothing at right angles to both. The spins mix Rashba's pattern with Dresselhaus's. Their component along any one axis makes up at most 88% of their squared length, with each direction of k weighted by its splitting squared. Rashba's pattern makes up 82% of the spins' squared length, with the same weights.", "The remaining notes are on the crystal's structure and ground state.", "Another structure of this formula, one from Alexandria in space group I-42d, lies 17 meV per atom below the crystal.", "In r²SCAN+rVV10, a gap as narrow as this crystal's is often half the real one, or less."]}, "run_times": {"this_property": ["r²SCAN single point, 2 runs (8 atoms): 9 s (48 k-points) and 26 s (180 k-points) on 4 vCPUs (AMD EPYC).", "r²SCAN single point with band energies (8 atoms, 120 k-points, bands at 142 k-points): 21 s on 16 vCPUs (AMD EPYC).", "r²SCAN single point with band energies (8 atoms, 120 k-points, bands at 4 k-points): 10 s on 4 vCPUs (AMD EPYC).", "r²SCAN+SOC single point with band energies (8 atoms, 72 k-points, with a search for the band edges over many further k-points): 44 s on 16 vCPUs (AMD EPYC).", "Together these used 20 vCPU-minutes."]}}